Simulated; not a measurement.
{"step": "SiH3CH3* → CH3* + SiH3*", "covered_by": "F*, 24 in the cell, or 17.7 a nm²", "face": "Mo₃Si(110)", "about": "Part of a network of reactions for the thermal atomic layer deposition of Mo3Si on itself. The slab was cut from the crystal at rev-vdW-DF2's lattice (a = 4.891 Å), and is 6.7 Å thick, with its lowest 44% of atoms held and Si outermost. In rev-vdW-DF2 it had the lowest surface energy of 15 endings of 5 low-index faces that aren't polar, each in its smallest cell, at chemical potentials midway between those of the film's equilibria with its two neighbouring solids. In rev-vdW-DF2's tests of this slab with Cl, CO and an adatom, a finer k-mesh than the energies' moved an energy of adsorption by up to 0.008 eV (0.5%), a wider cell (where the site was the same) by 0.005 eV (0.3%), and more held layers by 0.05 eV (3.1%), where the percentages are of those energies' mean size.", "method": "Plane-wave PAW DFT in our DFT code. rev-vdW-DF2 made the structures and vibrations, from starts that learned potentials proposed, and r²SCAN+rVV10, optB88-vdW and RPBE are single points on those structures. optB88-vdW is close kin to rev-vdW-DF2, so their agreement shows little. RPBE has no dispersion, so it binds large fragments too weakly, to the slab and to each other. A star marks what is adsorbed. Energies are electronic, with no zero-point energy unless they say so. PET-MAD ran with D3 dispersion. The slab is Mo48Si24, with its lowest 32 atoms held, in a cell of 1.35 nm² by 25 Å, with a dipole correction. Its k-mesh is 2×2 shifted for structures and 3×3 shifted for energies, which are extrapolated from a Gaussian smearing of 0.2 eV. Each energy had a search for lower electronic states. rev-vdW-DF2's also tested for a magnet, and the other methods have spin only where it found one. In a bond or a structure the slab's atoms are marked (s) and the layer's (l), and z is from the slab's highest atom under the layer alone. Atoms count as bonded within 1.22 times the sum of their covalent radii plus 0.1 Å, and hollows of different stacking aren't told apart. Wavenumbers are with the slab held still, so by the reduced mass the stretch of a bond to one of its atoms is too low, by up to about half where that atom is much the lighter. The layer is held still too, so the stretch of a heavy atom's bond to one of its light atoms can be several times too low. The layer's copies are spectators, and whatever the equation names is added to them. Every structure has that same count, which stay whole on the slab but are arranged anew, and its energy is taken against the layer alone, as its own search arranged it, which needn't be the lowest way. What is added can squeeze the spectators into the rest of a small cell, which can cost more than on a wide face at this coverage. Only a metal atom that is added, bare or in a complex, may bond to spectators, and not if one of its ligands is their like. Any other bond to one counts as another species, and so as another step. Whether such a layer would form, or last at a process's temperature, isn't tested here. Each reactant and product is at its lowest found, in a cell of its own with the whole layer. But SiH3CH3* was sought by landing the free molecule, so a lower form may lie behind a barrier. A path may pass through such a form, and the values still count from the given one.", "the_layer_alone_in_rev-vdW-DF2": {"copies_by_their_bonds": {"F to 1 Mo and 1 Si": 16, "F to 1 Si": 8}, "it_rebuilds_the_face": "It moves atoms of the slab by up to about 0.9 Å."}, "search": "The learned potential PET-MAD began 36 scans and 80 guesses with the bonds half made, tried tops in 144 further arrangements of the spectators, and refined the lowest. DFT tried 1 of its lowest paths, and a lower one may exist. Moves between sites, of the spectators too, are taken to be faster than the step.", "known_errors": ["Against 15 barriers of small molecules on Ru, Rh, Ir and NiAl, derived from measurements (three are those of functionals that match molecular beams, one of them RPBE), the mean absolute error was 0.41 eV (46% of the mean size) in rev-vdW-DF2, 0.50 (55%) in r²SCAN+rVV10, 0.35 (39%) in optB88-vdW and 0.16 (18%) in RPBE. On average rev-vdW-DF2 put the 7 from the gas 0.56 eV (77%) too low, the 5 splittings on the surface 0.29 eV (31%) too low and the 3 recombinations 0.28 eV (22%) too high. In rev-vdW-DF2, 29 differences between them of over 0.2 eV (0.87 on average) were 58% off, and 86% had the right sign. So rev-vdW-DF2 missed our pass mark (0.2 eV and 25%, with differences under 50% off and 85% right in sign). RPBE met it. Trends between faces are barely tested. No measured case had a halogen, a precursor or a large ligand, or was on Mo or a silicide.", "That check is of clean faces. Among spectators only two values were checked, water's binding among O on Ru and CO's barrier to burning among O on Rh (with 0.44 of a layer, against the measured 0.5), and the mean absolute error was 0.18 eV (20% of the mean size) in rev-vdW-DF2, 0.33 (37%) in r²SCAN+rVV10, 0.18 (21%) in optB88-vdW and 0.27 (30%) in RPBE. These are too few for a pass.", "A lower arrangement may exist. A fragment that is no step's reactant has seldom had such a start.", "Of 161 random states and tops on covered faces, a search twice as long from another seed found one lower by over 0.1 eV for 29 (18%), by 1.12 eV at most, and only a higher one for 25. It found one for 1 of the 2 that had none.", "In 14 random cases with no spin in the narrower cells, VASP's r²SCAN+rVV10 gave the saddles' heights over their two ends within 0.008 eV of this program's on average (1.0% of their mean size), and 0.04 eV at worst."], "outcome": "On the lowest proposed path DFT couldn't converge this step's saddle, so the barrier is only an estimate, which may be too high or too low. The top is no stationary point: DFT relaxed it with its reacting coordinates held where PET-MAD's path was highest, and with springs on any other bond within the adsorbate that was about to part. ", "top_above_the_reactants_eV": {"clean": {"rev-vdW-DF2": 0.89, "r²SCAN+rVV10": 0.88, "optB88-vdW": 0.96, "RPBE": 0.99}}, "top_above_the_free_molecule_eV": {"clean": {"rev-vdW-DF2": -0.54, "r²SCAN+rVV10": -0.66, "optB88-vdW": -0.34, "RPBE": 0.24}}, "top_above_the_products_eV": {"clean": {"rev-vdW-DF2": 0.71, "r²SCAN+rVV10": 0.72, "optB88-vdW": 0.74, "RPBE": 0.76}}, "reaction_energy_eV": {"covered": {"rev-vdW-DF2": 2.98, "r²SCAN+rVV10": 3.13, "optB88-vdW": 2.67, "RPBE": 3.6, "range": "0.93 eV, 30% of their mean size (0.46 eV without RPBE)", "signs": "agree"}, "clean": {"rev-vdW-DF2": 0.18, "r²SCAN+rVV10": 0.16, "optB88-vdW": 0.22, "RPBE": 0.23}}, "in_rev-vdW-DF2": {"apart": {"SiH3CH3*": "it lies clear of the slab", "CH3*": "C to 1 Si", "SiH3*": "Si to 1 Si"}, "at_the_top": {"bonds_to_the_slab_Å": {"C1–Si(s)": [2.05], "Si5–Si(s)": [2.73]}, "own_bonds_Å": {"C1–H2": 1.1, "C1–H3": 1.09, "C1–H4": 1.11, "C1–Si5": 2.27, "Si5–H6": 1.48, "Si5–H7": 1.48, "Si5–H8": 1.49}, "bader_charge_e": 0.13, "bader_charges_e": {"C1": -0.81, "H2": 0.07, "H3": 0.1, "H4": 0.14, "Si5": 2.46, "H6": -0.63, "H7": -0.62, "H8": -0.59}, "work_function_eV": {"the_layer_alone": 6.38, "with_it": 5.52}, "wavenumbers_cm-1": "244i 110 118 197 207 257 352 381 568 639 678 787 868 940 968 1240 1365 1393 2190 2220 2243 2877 2927 3103", "to_the_nearest_spectators_Å": ["H8–F(l) 2.28", "H4–F(l) 2.31", "H3–F(l) 2.33"], "structure_Å": "C1 0.00 0.00 2.09; H2 0.70 -0.09 2.93; H3 -0.98 0.35 2.42; H4 0.51 0.81 1.53; Si5 0.11 -2.15 2.80; H6 1.59 -2.18 2.90; H7 -0.56 -1.72 4.04; H8 -0.41 -3.47 2.35; Si(s) -0.07 -1.03 0.31; F(l) -0.89 -4.41 0.33; F(l) 1.66 1.30 -0.42; F(l) -2.39 1.01 0.69"}}, "notes": ["SiH3CH3* is bound differently on the clean face (Si to 2 Mo and 2 Si; H to 1 Mo (×2)), so the two faces' values are of unlike states.", "The two faces' tops are bound in unlike ways, so their difference includes a change of path.", "In RPBE the reactant lies above the free molecule at this structure, so barriers and rates from that state mean little there."], "notes_on_the_results": {"doubts": ["SiH3CH3*, with the layer, moves an atom of the slab by about 0.94 Å, so it doesn't simply lie on the face as that was cut.", "CH3*, with the layer, moves an atom of the slab by about 1.59 Å, so it doesn't simply lie on the face as that was cut.", "SiH3*, with the layer, moves an atom of the slab by about 1.32 Å, so it doesn't simply lie on the face as that was cut.", "The top, with the layer, moves an atom of the slab by about 1.75 Å, so it doesn't simply lie on the face as that was cut."]}, "run_times": ["a search for a fragment's layers with the learned potential PET-MAD (104 atoms): 5,550 s on 16 vCPUs (AMD EPYC).", "anneals by molecular dynamics, and relaxations with a learned potential, and not DFT (96 atoms): 98 s on one shared H100.", "relaxations with a learned potential, and not DFT (96 atoms): 2 s on one shared H100.", "rev-vdW-DF2 relaxation of a slab in our DFT code, 5 runs (96 atoms): 118 to 457 s each on 16 vCPUs (AMD EPYC, Intel Xeon).", "rev-vdW-DF2 single point on a slab in our DFT code, with a search for lower electronic states, 4 runs (96 to 104 atoms): 72 to 1,372 s each on 16 vCPUs (AMD EPYC, Intel Xeon).", "a search for a fragment's poses with the learned potential PET-MAD (80 atoms): 609 s on 16 vCPUs (AMD EPYC).", "a search for a step's saddles with the learned potential PET-MAD, 2 runs (80 to 104 atoms): 945 to 3,064 s each on 16 vCPUs (AMD EPYC).", "a search for a fragment's poses among spectators with the learned potential PET-MAD (104 atoms): 1,236 s on 16 vCPUs (AMD EPYC).", "rev-vdW-DF2 search for a saddle and its ends in our DFT code, with the learned potential PET-MAD choosing the steps (104 atoms): 2,194 s on 16 vCPUs (AMD EPYC).", "r²SCAN+rVV10 single point on a slab in our DFT code, with a search for lower electronic states, 2 runs (96 to 104 atoms): 349 to 772 s each on 16 vCPUs (Intel Xeon).", "optB88-vdW single point on a slab in our DFT code, with a search for lower electronic states, 2 runs (96 to 104 atoms): 74 to 110 s each on 16 vCPUs (Intel Xeon).", "RPBE single point on a slab in our DFT code, with a search for lower electronic states, 2 runs (96 to 104 atoms): 52 to 171 s each on 16 vCPUs (AMD EPYC, Intel Xeon).", "rev-vdW-DF2 force constants of an adsorbate by finite differences in our DFT code, 2 runs (104 atoms): 538 to 591 s each on 16 vCPUs (AMD EPYC, Intel Xeon)."]}